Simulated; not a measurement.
{"series": "Core levels after adsorption of the monoaminosilanes on bare AlN(10-10)", "what_changes": "the amino group", "about": "These values are gathered from the members' own records, and the series may have further members that aren't given here. A pair of members is compared in the methods that have both. The methods disagree on it if two put it in opposite orders, each by more than any stated margin, and it's otherwise too close to tell if one is within that margin. Signs are counted likewise. A percentage is null where the mean size is within the margin. Agreement between methods doesn't show that they're right.", "quantities": [{"quantity": "Si 2p3/2 binding energy from the clean face's vacuum level, in eV", "methods_and_checks": ["Plane-wave PAW DFT in VASP 6.6.1, as the difference of total energies with and without a core hole, corrected on a surface for the hole's periodic images. Each functional takes the same structure, which r²SCAN+rVV10 in our DFT code relaxed, mostly from a learned potential's proposal. Each element's binding energies are tied to one measured line, so the functionals' agreement on their size shows little, and it's their changes between members that test them. The runs have a frozen core, and on our test molecules r²SCAN's 2p shifts of Al, Si, P and S were on average 6 to 7% larger than all-electron PySCF's, by up to 0.6 eV, and some metals' were off by as large a share or more. A small shift whose initial- and final-state parts nearly cancel can be off by a larger one. A member with unlike atoms of an element gives the sort that its note names. Unless the quantity names an element, that atom can be of another element from one member to the next, as the one that binds comes first. Outside metals each face has its own zero, its vacuum level, so a change of binding energy between faces includes that of their potentials, and spectra wouldn't show it as it stands. Members can differ in their site and coverage, and their own records have the known errors."], "members": [{"member": "SiH3(NMe2)", "note": "2p3/2 of Si in SiH3(NMe2), bonded to 3 H and N, and to N of the surface; its sort is unchecked against measurements", "r²SCAN": 106.14, "HSE06": 106.21, "PBEsol": 106.06}, {"member": "SiH3(NiPr2)", "note": "2p3/2 of Si in SiH3(NiPr2), bonded to 3 H and N; its sort is unchecked against measurements", "r²SCAN": 106.91, "HSE06": 106.96, "PBEsol": 106.76}], "agreement": {"margin": 0.1, "all methods": {"on_each_member's_sign": {"agree": 2, "disagree": 0}, "on_each_pair's_order": {"agree": 1, "disagree": 0}}, "HSE06 against r²SCAN": {"on_each_member's_sign": {"agree": 2, "disagree": 0}, "on_each_pair's_order": {"agree": 1, "disagree": 0}, "mean_difference": 0.06, "mean_absolute_difference_as_percent_of_the_mean_size": 0.1, "mean_absolute_difference_in_changes_between_members_as_percent_of_their_mean_size": 2.6}, "PBEsol against r²SCAN": {"on_each_member's_sign": {"agree": 2, "disagree": 0}, "on_each_pair's_order": {"agree": 1, "disagree": 0}, "mean_difference": -0.115, "mean_absolute_difference_as_percent_of_the_mean_size": 0.1, "mean_absolute_difference_in_changes_between_members_as_percent_of_their_mean_size": 9.1}}}, {"quantity": "shift of the named atom's line from the free molecule's, in eV", "methods_and_checks": ["Plane-wave PAW DFT in VASP 6.6.1, as the difference of total energies with and without a core hole, corrected on a surface for the hole's periodic images. Each functional takes the same structure, which r²SCAN+rVV10 in our DFT code relaxed, mostly from a learned potential's proposal. Each element's binding energies are tied to one measured line, so the functionals' agreement on their size shows little, and it's their changes between members that test them. The runs have a frozen core, and on our test molecules r²SCAN's 2p shifts of Al, Si, P and S were on average 6 to 7% larger than all-electron PySCF's, by up to 0.6 eV, and some metals' were off by as large a share or more. A small shift whose initial- and final-state parts nearly cancel can be off by a larger one. A member with unlike atoms of an element gives the sort that its note names. Unless the quantity names an element, that atom can be of another element from one member to the next, as the one that binds comes first. Outside metals each face has its own zero, its vacuum level, so a change of binding energy between faces includes that of their potentials, and spectra wouldn't show it as it stands. Members can differ in their site and coverage, and their own records have the known errors."], "members": [{"member": "SiH3(NMe2)", "note": "2p3/2 of Si in SiH3(NMe2), bonded to 3 H and N, and to N of the surface; counted from free SiH3(NMe2)'s Si bonded to 3 H and N; its sort is unchecked against measurements", "r²SCAN": -0.57, "HSE06": -0.52, "PBEsol": -0.62}, {"member": "SiH3(NiPr2)", "note": "2p3/2 of Si in SiH3(NiPr2), bonded to 3 H and N; counted from free SiH3(NiPr2)'s Si bonded to 3 H and N; its sort is unchecked against measurements", "r²SCAN": 0.49, "HSE06": 0.52, "PBEsol": 0.38}], "agreement": {"margin": 0.1, "all methods": {"on_each_member's_sign": {"agree": 2, "disagree": 0}, "on_each_pair's_order": {"agree": 1, "disagree": 0}}, "HSE06 against r²SCAN": {"on_each_member's_sign": {"agree": 2, "disagree": 0}, "on_each_pair's_order": {"agree": 1, "disagree": 0}, "mean_difference": 0.04, "mean_absolute_difference_as_percent_of_the_mean_size": 7.5, "mean_absolute_difference_in_changes_between_members_as_percent_of_their_mean_size": 1.9}, "PBEsol against r²SCAN": {"on_each_member's_sign": {"agree": 2, "disagree": 0}, "on_each_pair's_order": {"agree": 1, "disagree": 0}, "mean_difference": -0.08, "mean_absolute_difference_as_percent_of_the_mean_size": 15.1, "mean_absolute_difference_in_changes_between_members_as_percent_of_their_mean_size": 5.7}}}, {"quantity": "N 1s binding energy from the clean face's vacuum level, in eV", "methods_and_checks": ["Plane-wave PAW DFT in VASP 6.6.1, as the difference of total energies with and without a core hole, corrected on a surface for the hole's periodic images. Each functional takes the same structure, which r²SCAN+rVV10 in our DFT code relaxed, mostly from a learned potential's proposal. Each element's binding energies are tied to one measured line, so the functionals' agreement on their size shows little, and it's their changes between members that test them. The runs have a frozen core, and on our test molecules r²SCAN's 2p shifts of Al, Si, P and S were on average 6 to 7% larger than all-electron PySCF's, by up to 0.6 eV, and some metals' were off by as large a share or more. A small shift whose initial- and final-state parts nearly cancel can be off by a larger one. A member with unlike atoms of an element gives the sort that its note names. Unless the quantity names an element, that atom can be of another element from one member to the next, as the one that binds comes first. Outside metals each face has its own zero, its vacuum level, so a change of binding energy between faces includes that of their potentials, and spectra wouldn't show it as it stands. Members can differ in their site and coverage, and their own records have the known errors."], "members": [{"member": "SiH3(NMe2)", "note": "1s of N in SiH3(NMe2), bonded to 2 C and Si, and to Al of the surface; its sort is unchecked against measurements", "r²SCAN": 403.92, "HSE06": 403.96, "PBEsol": 404.08}, {"member": "SiH3(NiPr2)", "note": "1s of N in SiH3(NiPr2), bonded to 2 C and Si, and to Al of the surface; its sort is unchecked against measurements", "r²SCAN": 404.83, "HSE06": 404.89, "PBEsol": 404.9}], "agreement": {"margin": 0.1, "all methods": {"on_each_member's_sign": {"agree": 2, "disagree": 0}, "on_each_pair's_order": {"agree": 1, "disagree": 0}}, "HSE06 against r²SCAN": {"on_each_member's_sign": {"agree": 2, "disagree": 0}, "on_each_pair's_order": {"agree": 1, "disagree": 0}, "mean_difference": 0.05, "mean_absolute_difference_as_percent_of_the_mean_size": 0.0, "mean_absolute_difference_in_changes_between_members_as_percent_of_their_mean_size": 2.2}, "PBEsol against r²SCAN": {"on_each_member's_sign": {"agree": 2, "disagree": 0}, "on_each_pair's_order": {"agree": 1, "disagree": 0}, "mean_difference": 0.115, "mean_absolute_difference_as_percent_of_the_mean_size": 0.0, "mean_absolute_difference_in_changes_between_members_as_percent_of_their_mean_size": 9.9}}}, {"quantity": "C 1s binding energy from the clean face's vacuum level, in eV", "methods_and_checks": ["Plane-wave PAW DFT in VASP 6.6.1, as the difference of total energies with and without a core hole, corrected on a surface for the hole's periodic images. Each functional takes the same structure, which r²SCAN+rVV10 in our DFT code relaxed, mostly from a learned potential's proposal. Each element's binding energies are tied to one measured line, so the functionals' agreement on their size shows little, and it's their changes between members that test them. The runs have a frozen core, and on our test molecules r²SCAN's 2p shifts of Al, Si, P and S were on average 6 to 7% larger than all-electron PySCF's, by up to 0.6 eV, and some metals' were off by as large a share or more. A small shift whose initial- and final-state parts nearly cancel can be off by a larger one. A member with unlike atoms of an element gives the sort that its note names. Unless the quantity names an element, that atom can be of another element from one member to the next, as the one that binds comes first. Outside metals each face has its own zero, its vacuum level, so a change of binding energy between faces includes that of their potentials, and spectra wouldn't show it as it stands. Members can differ in their site and coverage, and their own records have the known errors."], "members": [{"member": "SiH3(NMe2)", "note": "1s of C in SiH3(NMe2), bonded to 3 H and N; its sort is unchecked against measurements", "r²SCAN": 290.33, "HSE06": 290.33, "PBEsol": 290.31}, {"member": "SiH3(NiPr2)", "note": "1s of C in SiH3(NiPr2), bonded to H, 2 C and N; its sort is unchecked against measurements", "r²SCAN": 291.41, "HSE06": 291.47, "PBEsol": 291.4}], "agreement": {"margin": 0.1, "all methods": {"on_each_member's_sign": {"agree": 2, "disagree": 0}, "on_each_pair's_order": {"agree": 1, "disagree": 0}}, "HSE06 against r²SCAN": {"on_each_member's_sign": {"agree": 2, "disagree": 0}, "on_each_pair's_order": {"agree": 1, "disagree": 0}, "mean_difference": 0.03, "mean_absolute_difference_as_percent_of_the_mean_size": 0.0, "mean_absolute_difference_in_changes_between_members_as_percent_of_their_mean_size": 5.6}, "PBEsol against r²SCAN": {"on_each_member's_sign": {"agree": 2, "disagree": 0}, "on_each_pair's_order": {"agree": 1, "disagree": 0}, "mean_difference": -0.015, "mean_absolute_difference_as_percent_of_the_mean_size": 0.0, "mean_absolute_difference_in_changes_between_members_as_percent_of_their_mean_size": 0.9}}}, {"quantity": "shift from the substrate's own line, of a surface atom that the species has changed, in eV", "methods_and_checks": ["Plane-wave PAW DFT in VASP 6.6.1, as the difference of total energies with and without a core hole, corrected on a surface for the hole's periodic images. Each functional takes the same structure, which r²SCAN+rVV10 in our DFT code relaxed, mostly from a learned potential's proposal. Each element's binding energies are tied to one measured line, so the functionals' agreement on their size shows little, and it's their changes between members that test them. The runs have a frozen core, and on our test molecules r²SCAN's 2p shifts of Al, Si, P and S were on average 6 to 7% larger than all-electron PySCF's, by up to 0.6 eV, and some metals' were off by as large a share or more. A small shift whose initial- and final-state parts nearly cancel can be off by a larger one. A member with unlike atoms of an element gives the sort that its note names. Unless the quantity names an element, that atom can be of another element from one member to the next, as the one that binds comes first. Outside metals each face has its own zero, its vacuum level, so a change of binding energy between faces includes that of their potentials, and spectra wouldn't show it as it stands. Members can differ in their site and coverage, and their own records have the known errors."], "members": [{"member": "SiH3(NMe2)", "note": "2p3/2 of surface Al bonded to 3 N, and to N of the species; its sort is unchecked against measurements", "r²SCAN": 0.39, "HSE06": 0.43, "PBEsol": 0.37}, {"member": "SiH3(NiPr2)", "note": "2p3/2 of surface Al bonded to 3 N, and to N of the species; its sort is unchecked against measurements", "r²SCAN": 0.54, "HSE06": 0.59, "PBEsol": 0.5}], "agreement": {"margin": 0.1, "all methods": {"on_each_member's_sign": {"agree": 2, "disagree": 0}, "on_each_pair's_order": {"agree": 1, "disagree": 0}}, "HSE06 against r²SCAN": {"on_each_member's_sign": {"agree": 2, "disagree": 0}, "on_each_pair's_order": {"agree": 1, "disagree": 0}, "mean_difference": 0.045, "mean_absolute_difference_as_percent_of_the_mean_size": 9.7, "mean_absolute_difference_in_changes_between_members_as_percent_of_their_mean_size": 6.7}, "PBEsol against r²SCAN": {"on_each_member's_sign": {"agree": 2, "disagree": 0}, "on_each_pair's_order": {"agree": 1, "disagree": 0}, "mean_difference": -0.03, "mean_absolute_difference_as_percent_of_the_mean_size": 6.5, "mean_absolute_difference_in_changes_between_members_as_percent_of_their_mean_size": 13.3}}}]}